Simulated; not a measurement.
{"formula": "Sr3Ce(CO3)3(PO4)", "space_group": "R3m", "property": "band gap", "method": {"name": "HSE06, without phonons or spin–orbit coupling", "program": "dft", "known_error": "We have no test on such magnets, and in our tests on 44 magnetic insulators of 3d metals HSE06 missed the measured gap by 0.7 eV on average."}, "notes": ["Coordinates of k are in the reciprocal axes of the conventional cell.", "The remaining notes are on the crystal's structure and ground state.", "r²SCAN+U can choose the wrong magnetic order, or give one to a crystal that really has none."], "caution": "The crystal's structure or ground state is in some doubt; see the notes after the results.", "values": {"band_gap_eV": 4.75, "gap_type": "direct", "valence_top_at": "zone-boundary point k = (0, 1, 0.5)", "conduction_bottom_at": "zone-boundary point k = (0, 1, 0.5)", "least_direct_gap_eV": 4.75, "sizes_of_the_largest_moments_within_atomic_spheres_μB": {"Ce": 0.94}}, "structure": {"cell": {"a": 10.078, "c": 9.242}, "sites": [["Sr", "9b", 0.1493, 0.8507, 0], ["Ce", "3a", 0, 0, 0.6248], ["C", "9b", 0.167, 0.833, 0.5248], ["P", "3a", 0, 0, 0.201], ["O", "3a", 0, 0, 0.366], ["O", "9b", 0.2389, 0.7611, 0.4969], ["O", "9b", 0.2506, 0.7494, 0.8092], ["O", "18c", 0.0208, 0.2617, 0.5438]], "relaxed_in": "r²SCAN+U (U = 1 eV on Ce)", "starting_structure": "a calculated one from the Materials Project"}, "ground_state": {"method": "r²SCAN+U", "program": "dft", "energy_above_hull_meV_per_atom": 5, "band_gap_eV": 2.03, "magnetic_order": "ferromagnetic", "kind_of_order_is_decided_in_this_method": false}, "notes_on_the_results": {"notes": ["Both edges belong to the majority spin.", "The valence bands are as high at the zone-boundary point k = (0.5, 0.5, 0), to within 0.01 eV.", "The remaining notes are on the crystal's structure and ground state.", "The magnetic order is undecided, since the lowest states are too close to rank with confidence."]}, "run_times": {"this_property": ["HSE06 single point with band energies (21 atoms, 28 k-points, bands at 3 k-points, spin-polarised): 3.8 min on 16 vCPUs (Intel Xeon)."]}}